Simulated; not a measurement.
{"formula": "HfTi7N8", "space_group": "Fm-3m", "property": "phonon-limited electrical resistivity", "method": {"name": "Harmonic phonons and their coupling to the electrons by linear response in r²SCAN, without spin–orbit coupling, and then the Boltzmann equation, whose result our own script scales to the converged plasma energy", "program": "dft", "known_error": "In our tests it gave 0.35 to 1.6 times the measured resistivities of 37 compounds, and typically 0.85 times."}, "notes": ["The resistivity is the ordered model's. Scattering by disorder is left out, and can far outweigh the phonons', so the disordered alloy's may be many times higher.", "The mesh of phonons stands for a supercell 12 Å wide. The electrons' smearing of 0.4 eV, with which the phonons were calculated, can hide a weak charge-density wave.", "The wire is a square one along an edge of the cubic cell, whose walls scatter every electron diffusely. Wires in other directions may differ: in our two tests on cubic metals, they gave up to 7% more in NiAl, and about twice as much in ReO₃.", "In our tests on 20 superconductors, λ in r²SCAN was typically 1.5 times the value inferred from experiment."], "caution": "Some of these results are doubtful; see the notes after them.", "values": {"resistivity_300K_microohm_cm": 22, "resistivity_rise_300K_percent_per_K": 0.42, "resistivity_77K_microohm_cm": 1.9, "resistivity_of_8nm_wire_along_best_of_three_axes_300K_microohm_cm": 27, "current_weighted_mean_free_path_300K_nm": 3.3, "drude_lifetime_300K_fs": 4.6, "electronic_thermal_conductivity_by_wiedemann_franz_300K_W_per_m_K": 34, "plasma_energy_eV": 7.0, "root_mean_square_fermi_speed_1e6_m_per_s": 0.67, "states_of_both_spins_at_fermi_level_per_eV_per_atom": 0.41, "electron_phonon_coupling_lambda": 0.81, "transport_electron_phonon_coupling": 1.05, "phonon_energy_below_which_half_of_the_transport_coupling_lies_meV": 27, "phonon_energy_below_which_half_of_the_resistivity_at_77K_lies_meV": 22}, "structure": {"cell": {"a": 8.554}, "sites": [["Hf", "4a", 0, 0, 0], ["Ti", "4b", 0.5, 0.5, 0.5], ["Ti", "24d", 0, 0.25, 0.25], ["N", "8c", 0.25, 0.25, 0.25], ["N", "24e", 0.254, 0, 0]], "relaxed_in": "r²SCAN", "starting_structure": "an ordered model of a disordered alloy, made by putting other elements into a structure from the Materials Project or the Crystallography Open Database and relaxing it with the learned potential PET-OMat"}, "ground_state": {"method": "r²SCAN", "program": "dft", "energy_above_hull_meV_per_atom": 19, "magnetic_order": "none"}, "notes_on_the_results": {"notes": ["In μΩ cm, the resistivity is 1207 times the transport coupling, λ_tr, over the square of the plasma energy in eV, times 0.86 for how fully 300 K excites the phonons, and times 0.97 for the rest: the current favours the states that scatter least, and the bands change within kT of the Fermi level. The rise with temperature and the value at 77 K are by Ziman's formula, which at 77 K lay 10 to 80% above the full Boltzmann equation in our tests.", "The mean free path isn't scaled to the converged plasma energy, and its convergence with the mesh for the Fermi surface wasn't checked. With an eighth of the points on the mesh for the Fermi surface, the resistivity comes out 3% lower, and the wire's differs by 2%. The full mesh's density of states is within 3% of the converged one. The phonons' own mesh wasn't refined."]}, "run_times": {"this_property": ["r²SCAN single point, 2 runs (16 atoms): 6 s (4×4×4 k-mesh) and 9 s (8×8×8 k-mesh) on 4 vCPUs (AMD EPYC).", "r²SCAN relaxation (16 atoms, 6×6×6 k-mesh, 2 steps): 8 s on 4 vCPUs (AMD EPYC).", "r²SCAN DFPT electron–phonon coupling with its ground state, Boltzmann resistivity and Eliashberg equations (16 atoms, 6×6×6 k-mesh, 2×2×2 q-mesh, 14×14×14 fine k- and q-mesh): 30 min on 60 vCPUs (Intel Xeon).", "Together these used 30 vCPU-hours."]}}